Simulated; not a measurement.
{"formula": "K2PtI6", "space_group": "P4/mnc", "property": "lattice thermal conductivity", "of": {"temperature_K": 600}, "method": {"name": "the phonons' Boltzmann equation by relaxation times, with three-phonon and isotope scattering, and wave-like tunnelling between branches, on forces from r²SCAN+rVV10", "program": "The DFT code and phono3py 4.13, with our own scripts for the force constants", "known_error": "In our tests near 300 K, some in PBEsol, crystals that were too anharmonic for this method or had imaginary modes came out at 0.3 to 4 times the measured value."}, "notes": ["An element's sites are numbered in the order in which the structure lists them.", "Wavevectors q are in the reciprocal axes of the conventional cell.", "The values leave out spin–orbit coupling.", "The remaining notes are on the crystal's structure and ground state.", "With spin–orbit coupling a gap in r²SCAN+rVV10 is usually too narrow, so it needn't be nearer the real one than the gap without."], "caution": "Some of these results are doubtful; see the notes after them.", "structure": {"cell": {"a": 7.511, "c": 11.8}, "sites": [["K", "4d", 0, 0.5, 0.25], ["Pt", "2a", 0, 0, 0], ["I", "4e", 0, 0, 0.228], ["I", "8h", 0.196, 0.3007, 0]], "relaxed_in": "r²SCAN+rVV10", "starting_structure": "a measured one from the Crystallography Open Database"}, "values": {"conductivity_W_per_m_K": null}, "ground_state": {"method": "r²SCAN+rVV10", "program": "dft", "energy_above_hull_meV_per_atom": 0, "magnetic_order": "none"}, "notes_on_the_results": {"notes": ["The conductivity isn't settled, since the fitted force constants give imaginary phonons, among them one of 6i cm⁻¹ at q = (0, 0, 1/6) (in the Brillouin zone of P4/mnc), moving the atoms mostly perpendicular to c, with 74% of its kinetic energy on I (40% on I2 and 34% on I1) and 17% on K, which may be the fit's error or a real instability.", "With the imaginary modes simply left out, phono3py gives 0.16 W/(m K) at 600 K, as a mean over directions, with principal values from 0.15 to 0.17. That is by relaxation times and tunnelling, and without four-phonon scattering. It may be far off, and counts as no value. In our test in DFT, five real crystals with modes of up to 110i cm⁻¹ came out at 0.3 to 1.9 times their measured conductivities.", "Its harmonic spectrum, by frozen waves, leaves it unsettled whether any mode is imaginary. The lowest came out at 6i cm⁻¹ at q = (0, 0, 1/5).", "The remaining notes are on the crystal's structure and ground state.", "Learned potentials relaxed some other structures of this formula and put them higher, and DFT didn't calculate them, so one may still be lower.", "The ground state's band edges weren't searched for again with spin–orbit coupling, so its gap with that may be too wide.", "In our tests on compounds of Rh, Ir, Pd, Pt or Au with oxygen or a halogen, so narrow a gap in r²SCAN+rVV10 was typically 45 to 65% narrower than HSE06's, which may itself be too wide."]}, "run_times": {"this_property": ["Drawing of randomly displaced supercells: 2 s on 4 vCPUs (Intel Xeon).", "r²SCAN+rVV10 single point, 70 runs: from 12 s (54 atoms, 4 k-points) to 57 s (90 atoms, 6 k-points) on 16 vCPUs (AMD EPYC), summing to 32 min.", "r²SCAN DFPT permittivity and Born charges with their ground state (18 atoms, 36 k-points, further k-points of its own for the field's response): 63 s on 16 vCPUs (AMD EPYC).", "phono3py, harmonic phonons, after a fit of force constants to given forces (18 atoms, 405 q-points): 32 s on 16 vCPUs (Intel Xeon).", "phono3py, phonon Boltzmann transport by relaxation times with three-phonon scattering, after a fit of force constants to given forces (18 atoms, 405 q-points): 64 s on 16 vCPUs (Intel Xeon).", "Together these used 9.2 vCPU-hours."]}}